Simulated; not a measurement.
{"formula": "Ca3AsCl3", "space_group": "Pm-3m", "property": "refractive index and optical absorption", "method": {"name": "r²SCAN+rVV10 by independent particles, moved to HSE06's gap, without excitons, local fields, phonons or spin–orbit coupling", "program": "dft", "known_error": "In our tests on 54 crystals with direct gaps over 1.2 eV, it missed the refractive index measured below the gap by 3% on average, while Abbe numbers were about a quarter too high, and absorption near the edge was often only half the measured."}, "notes": ["The onsets share the error of HSE06's gap. In our tests on 150 semiconductors to which it gave 1 to 4 eV, HSE06 missed the measured gap by 0.3 eV on average, and was up to about 1 eV too narrow in ionic ones.", "The remaining notes are on the crystal's structure and ground state.", "The gap in r²SCAN+rVV10 is typically 20 to 30% too narrow, by our tests."], "caution": "Some of these results are doubtful; see the notes after them.", "structure": {"cell": {"a": 5.716}, "sites": [["Ca", "3c", 0, 0.5, 0.5], ["As", "1b", 0.5, 0.5, 0.5], ["Cl", "3d", 0.5, 0, 0]], "relaxed_in": "r²SCAN+rVV10", "starting_structure": "a calculated one from the Materials Project"}, "values": {"refractive_index_at_long_wavelengths": 2.04, "electronic_permittivity": 4.15, "refractive_index_at_589_nm": 2.17, "abbe_number": null, "onset_of_direct_absorption_at_1_per_μm_eV": 2.73, "onset_above_band_gap_eV": 0.0, "onset_of_direct_absorption_at_10_per_μm_eV": 3.1, "direct_absorption_at_589_nm_per_μm": 0, "efficiency_of_an_ideal_solar_cell_0.5_μm_thick_by_direct_absorption_percent": 8.2}, "ground_state": {"method": "r²SCAN+rVV10", "program": "dft", "energy_above_hull_meV_per_atom": 0, "magnetic_order": "none"}, "notes_on_the_results": {"notes": ["Every transition is moved up by 0.60 eV, which makes the least direct gap 2.73 eV, as in HSE06. That is also its band gap.", "The transition across r²SCAN+rVV10's least direct gap, at Γ, is allowed: its Kane energy 2|p|²/m is 2.2 eV, as a mean over polarisations. Several states lie at each end, and the Kane energy is summed over those at one end.", "Up to 10 eV, the mean ε₂, smoothed, has 5 peaks, of which the lowest in energy and the most prominent are 2.6 at 3.6 eV, 3.9 at 5.8 eV, 4.6 at 8.1 eV and 5.2 at 9.7 eV.", "The index rises by 0.1629 from 656 to 486 nm, for an Abbe number of 7.2, which doesn't count, since the crystal absorbs at or near those wavelengths.", "Sunlight (AM1.5G) offers 3.8 mA/cm² above the band gap of 2.73 eV, of which a film 500 nm thick on a mirror, with no reflection at its front, absorbs 3.7. With only the radiative loss of a perfect absorber with that gap, a film's efficiency would be 8.2%.", "Spin–orbit coupling, which is left out, narrows the band gap by 0.07 eV, and may move the onsets by as much."]}, "run_times": {"this_property": ["HSE06 single point (7 atoms, 54 k-points): 8 s on 16 vCPUs (AMD EPYC).", "r²SCAN+rVV10 single point with independent-particle optics, 2 runs (7 atoms, 5×5×5 k-mesh): 11 s (1 k-point for the optics, 29 empty bands) and 50 s (50 empty bands) on 4 vCPUs (AMD EPYC).", "Together these used 6.2 vCPU-minutes."]}}